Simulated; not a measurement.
{"formula": "Mg3HgS4", "space_group": "Pmn2_1", "property": "point defect", "of": {"defect": "Li on Hg's site"}, "method": {"name": "r²SCAN supercell at one k-point, searched from several starting structures in PBEsol, corrected for its size, and set against HSE06's band edges", "program": "VASP 6.6.1, with our DFT code for the band edges and the permittivity, and pydefect 0.10.1 for the correction", "known_error": "Twenty-four acceptors' levels were 0.26 eV from measured ones on average, and mostly too deep, and localised holes were up to 0.8 eV too deep; formation energies were 0.5 eV off for Schottky and Frenkel pairs, nearly all in halides, and a like calculation of neutral oxygen vacancies was 0.8 eV off."}, "notes": ["Charges from +3 to −1 were calculated, in a supercell of 48 atoms whose images lie 9.6 Å apart. There, at one mean-value k-point, away from Γ, VASP relaxed 15 defect structures with PBEsol, and then, with r²SCAN, the best at each charge that the defect held. A relaxation stops, often at its first step in the second functional, once it is predicted to gain under 4 meV more in the first or 8 meV in the second, and that gain is counted. One that runs out of steps may have up to 50 meV left. The size correction (after Kumagai and Oba) uses a static permittivity of 8.0 to 8.7 by axis.", "This Li has no valence electron left to give once the defect's charge is −1, so at +1 the further holes are on the host's atoms. Only the nearest neighbours are listed, so longer bonds may be left out. HSE06 often makes so wide a gap too narrow, by a few tenths of an eV or, in the widest, by over 2 eV, so levels may lie further from one edge or both than is given, and one just inside the true gap may be missed. The edges' error also passes into the formation energies of charged states, and of those with a shallow or localised carrier.", "The remaining notes are on the crystal's structure and ground state.", "The gap in r²SCAN is typically 20 to 30% too narrow, by our tests."], "caution": "Some of these results are doubtful; see the notes after them.", "structure": {"cell": {"a": 8.114, "b": 7.025, "c": 6.585}, "sites": [["Mg", "2a", 0, 0.1684, 0], ["Mg", "4b", 0.2501, 0.6662, 0.0005], ["Hg", "2a", 0, 0.8333, 0.4975], ["S", "2a", 0, 0.1791, 0.6277], ["S", "2a", 0, 0.8351, 0.1064], ["S", "4b", 0.2413, 0.3389, 0.1282]], "relaxed_in": "r²SCAN", "starting_structure": "a calculated one from the Alexandria database"}, "values": {"host_band_gap_eV": 3.22, "stable_charges": [1, 0, -1], "transition_levels": [{"charges": "+1/0", "above_valence_band_eV": null, "below_conduction_band_eV": null}, {"charges": "0/-1", "above_valence_band_eV": 0.96, "below_conduction_band_eV": 2.27, "kind": "hole localised at the defect"}], "formation_energy_with_fermi_level_at_valence_band_top_eV": {"+1": 0.96, "0": 1.02, "-1": 1.98}, "formation_energy_with_fermi_level_in_mid_gap_eV": 0.37, "growth_for_these_energies": {"favours_the_defect": "most", "chemical_potentials_from_elements_at_0_K_eV": {"Li": -2.27, "Hg": -0.48}, "in_equilibrium_with": ["the phases into which the crystal would decompose, in its place", "elemental S", "solid HgS from the Materials Project", "solid Li₂S from the Materials Project"]}, "unpaired_electrons": {"+1": 0, "0": 1, "-1": 0}, "capture_of_a_carrier": {"charge_before": 0, "captures": "electron", "zero_phonon_line_eV": 2.27, "relaxation_energy_eV": 0.88, "mean_phonon_energy_meV": 29, "huang_rhys_factor": 29.8, "classical_barrier_to_nonradiative_capture_eV": 0.55, "emission_peak_if_radiative_eV": 1.39, "emission_width_at_300_K_eV": 0.53}}, "ground_state": {"method": "r²SCAN", "program": "our DFT code", "energy_above_hull_meV_per_atom": 29, "magnetic_order": "none"}, "notes_on_the_results": {"notes": ["Aligned by the mean electrostatic potential, HSE06's valence-band top lies 0.41 eV below r²SCAN's, and its conduction-band bottom 0.14 eV above r²SCAN's, whose gap is 2.67 eV with the supercell's settings. These values leave out spin–orbit coupling, which hardly changes the ground state's gap. Unless it is said below, a deep level stays put while those edges move, so its depth changes by that edge's shift.", "The level (+1/0) isn't settled, since if the localised hole comes out too deep, it comes out too near the valence band. The crossing (+1/−1) doesn't depend on that, and lies 0.51 eV above the valence-band top. At the level (0/−1) the hole is localised on a single S (one with 1 Li and 3 Mg neighbours). Its energy is taken from the orbital that it empties, in the distorted cell with that orbital filled, since r²SCAN would spread it out, and moves with the valence-band top from r²SCAN to HSE06.", "At a charge of −1, it has 4 S at 2.48 to 2.51 Å, where Hg had 4 S at 2.57 Å. At a charge of +1, it has 4 S at 2.34 to 2.48 Å, where Hg had 4 S at 2.57 Å, and lies 0.4 Å off the site, and 2 S atoms have moved 1.1 Å off their sites, and two S have formed a bond of 2.12 Å. At a charge of 0 the defect has the localised hole. 82% of its orbital is on one S. The S's 3 bonds to Mg, of 2.41 Å, lengthen by 0.10 Å, and its bond to Li, of 2.50 Å, lengthens by 0.96 Å. The S moves 0.45 Å relative to those neighbours.", "These energies put the crystal 29 meV per atom above its competing phases of other formulas, which is within the functional's error, so it is taken as level with them, which narrows the chemical potentials' range or fixes them.", "At a charge of 0 the defect can capture an electron from the conduction-band bottom, which frees 2.27 eV. The atoms then move, by 3.3 amu^½ Å in mass-weighted distance, and give 0.88 eV to phonons, so the emission peaks at 1.39 eV. Of that relaxation, 0.17 eV is the correction for the cell's size, mostly for the ions' polarisation beyond it. The motion and its forces are only those within the cell. By the forces that set off that motion, the phonons' mean energy is 29 meV, and so the Huang–Rhys factor is 30. That makes the band 0.38 eV wide at half its height in the cold, and 0.53 eV at 300 K. The two states' parabolas cross 0.55 eV up, which is the classical barrier to capture without light. Any error in HSE06's gap passes into these energies. Stiff modes rule the phonons' mean energy, so the Huang–Rhys factor is a lower bound. In our tests in GaN, this method's emission peaks were 0.15 to 0.9 eV too low.", "By this method a hole also traps itself in the perfect crystal, by 0.28 eV, so no more than the rest of its depth binds it to the defect.", "These numbers aren't settled, and are only for information. Counted from the valence-band top, the runs put the level (+1/0) at 0.06 eV.", "With the Fermi level less than 1.24 eV below the conduction-band bottom its energy is below zero, so it would form until it had pushed the Fermi level back."]}, "run_times": {"this_property": ["Our DFT code, r²SCAN single point (16 atoms, 36 k-points): 15 s on 4 vCPUs (AMD EPYC).", "Our DFT code, HSE06 single point (16 atoms, 36 k-points): 96 s on 16 vCPUs (AMD EPYC).", "Our DFT code, r²SCAN single point with band energies (16 atoms, 54 k-points, bands at 4 k-points): 17 s on 4 vCPUs (AMD EPYC).", "Our DFT code, r²SCAN DFPT Γ-point phonons, permittivity and Born charges with their ground state (16 atoms, 48 k-points, further k-points of its own for the field's response): 66 s on 16 vCPUs (AMD EPYC).", "pydefect, finite-size charge corrections, 22 runs: 2 to 3 s each on 4 vCPUs, summing to 48 s.", "Its runs, timed or not, include those on the perfect crystal, and any on an element, but not those behind its hull of competing phases."]}}